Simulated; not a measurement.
{"formula": "K3B6O10Cl", "space_group": "R3m", "property": "dielectric response", "method": {"name": "r²SCAN perturbation theory, at 0 K", "program": "dft", "known_error": "In our tests against measurements, in r²SCAN, electronic permittivities of main-group and closed-shell compounds were typically 4% too high (65 crystals), and static ones under 20 were 4% off (85, mostly measured at room temperature)."}, "notes": ["The indices and the reflectance, at normal incidence, hold well below the gap and above the vibrations, and the polarisability is by Clausius and Mossotti's relation. A single permittivity is a mean over directions, and the single index and the reflectance follow from the mean electronic permittivity. The principal indices are listed lowest first, and the birefringence is their spread.", "Tensors have x along a and y in the plane of a and b, and a Born tensor is that of the atom at its site's listed position, with a row for each direction of the field. An element's sites are numbered in the structure's order.", "The listed frequencies are harmonic, at Γ and transverse, with each degenerate set given once. Stability away from Γ wasn't calculated.", "The static permittivity is for a cell that keeps its shape, so it leaves out any part from a piezoelectric strain.", "The remaining notes are on the crystal's structure and ground state.", "The gap in r²SCAN is typically 20 to 30% too narrow, by our tests."], "structure": {"cell": {"a": 10.073, "c": 8.86}, "sites": [["K", "9b", 0.1538, 0.8462, 0], ["B", "9b", 0.1506, 0.8494, 0.5538], ["B", "9b", 0.246, 0.754, 0.3354], ["O", "3a", 0, 0, 0.6601], ["O", "9b", 0.2228, 0.7772, 0.4925], ["O", "18c", 0.0994, 0.4319, 0.257], ["Cl", "3a", 0, 0, 0.2098]], "relaxed_in": "r²SCAN", "starting_structure": "a measured one from the Crystallography Open Database"}, "values": {"static_permittivity": 5.48, "electronic_permittivity": 2.41, "ionic_permittivity": 3.07, "refractive_index": 1.55, "principal_refractive_indices": [1.521, 1.568, 1.568], "birefringence": 0.047, "reflectance_below_the_gap": 0.047, "electronic_polarisability_Å3_per_formula_unit": 19.8, "static_permittivity_tensor": [[5.6, 0, 0], [0, 5.6, 0], [0, 0, 5.24]], "electronic_permittivity_tensor": [[2.46, 0, 0], [0, 2.46, 0], [0, 0, 2.31]], "born_charges_e": [{"site": "K", "mean": 1.17, "tensor": [[1.18, 0.02, 0.07], [0.02, 1.19, -0.04], [0.05, -0.03, 1.15]]}, {"site": "B1", "mean": 2.1, "tensor": [[2.56, -0.01, -0.76], [-0.01, 2.55, 0.44], [-0.93, 0.54, 1.2]]}, {"site": "B2", "mean": 2.52, "tensor": [[2.45, 0.05, -0.52], [0.05, 2.51, 0.3], [-0.12, 0.07, 2.59]]}, {"site": "O1", "mean": -1.69, "tensor": [[-2.1, 0, 0], [0, -2.1, 0], [0, 0, -0.88]]}, {"site": "O2", "mean": -1.7, "tensor": [[-1.8, 0.39, 0.81], [0.39, -1.35, -0.47], [0.78, -0.45, -1.95]]}, {"site": "O3", "mean": -1.58, "tensor": [[-2.21, 0.12, -0.56], [0.18, -1.35, 0.05], [-0.6, -0.05, -1.17]]}, {"site": "Cl", "mean": -1.13, "tensor": [[-1.17, 0, 0], [0, -1.17, 0], [0, 0, -1.04]]}], "infrared_active_frequencies_cm-1": [65, 81, 100, 105, 116, 132, 156, 174, 245, 310, 349, 394, 486, 494, 572, 599, 633, 685, 719, 734, 806, 830, 868, 960, 998, 1008, 1162, 1183, 1329, 1333, 1434], "permittivity_that_each_adds": [0.05, 0.0, 0.34, 0.68, 0.17, 0.06, 0.3, 0.44, 0.0, 0.01, 0.03, 0.0, 0.0, 0.01, 0.0, 0.02, 0.03, 0.04, 0.0, 0.06, 0.0, 0.07, 0.15, 0.22, 0.17, 0.0, 0.0, 0.05, 0.16, 0.02, 0.0], "other_optical_frequencies_cm-1": [98, 160, 315, 426, 558, 976, 1339], "highest_polar_longitudinal_frequency_cm-1": 1439}, "measured": ["Measured: size of the birefringence 0.0464 (single crystal, at 1064 nm, minimum deviation)."], "ground_state": {"method": "r²SCAN", "program": "dft", "energy_above_hull_meV_per_atom": 0, "magnetic_order": "none"}, "notes_on_the_results": {"notes": ["Of the 3.07 that the ions add to the mean permittivity, 0.68 comes from the vibration at 105 cm⁻¹ (kinetic energy 57% Cl and 38% K), 0.44 from that at 174 cm⁻¹ (75% K and 19% O) and 0.34 from that at 100 cm⁻¹ (73% Cl and 26% K). The polar vibrations' mean frequency, weighted by what each adds and taken over inverse squares, is 147 cm⁻¹. That leaves out those under 100 cm⁻¹, which together add only 0.06.", "The lowest optical vibration's kinetic energy is 67% K, 18% Cl and 10% O, and the highest one's 65% B and 34% O."]}, "run_times": {"this_property": ["r²SCAN DFPT Γ-point phonons, permittivity and Born charges with their ground state (20 atoms, 54 k-points, further k-points of its own for the field's response): 49 s on 16 vCPUs (AMD EPYC)."]}}